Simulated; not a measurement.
{"formula": "CoPd4Pt", "space_group": "C2/m", "property": "magnetocrystalline anisotropy and orbital moments", "method": {"name": "r²SCAN with spin–orbit coupling, in the projected form, by second variation, summed by tetrahedra", "program": "dft", "known_error": "On 20 ferromagnetic metals in our tests, given their measured structures and orders, it had the measured easy direction for 16 and the anisotropy constant within a factor of two for 10, but another order can reverse its sign. r²SCAN has no unique form for spins that can tilt. On 60 random magnets with small cells, in the DFT code but with smearing, older PAW data and coarser k-meshes, the spin–orbit part in its multicollinear form, which we trust less, differed from the projected form's by a median of 21%, and had the other sign for 6. In the projected form, second variation came within 10% of self-consistent runs for 56 of the 58 of those that had both."}, "notes": ["The anisotropy is for 0 K, and includes the dipolar energy. We haven't tested the orbital moments against measurements.", "An element's sites are numbered as they come in the structure.", "The remaining notes are on the crystal's structure and ground state.", "r²SCAN puts the magnetic metals Cr, Fe and Co too low in energy beside many of their compounds, so one that has been made can seem unstable, most of all where that element is among its competing phases.", "r²SCAN can give a metal moments that are too large, or that the real one lacks, and can choose the wrong order."], "caution": "Some of these results are doubtful; see the notes after them.", "values": {"anisotropy_constant_MJ_per_m3": 0.001, "anisotropy_energy_meV_per_magnetic_atom": 0.0005, "hard_axis": "[1 0 0.21]", "direction_is_clear_of_the_k_point_error": false, "spin_magnetisation_T": 0.53, "orbital_moments_μB": {"spins along b": {"Co": 0.089, "Pd1": 0.021, "Pd2": 0.023, "Pt": 0.14}, "spins along [0.13 0 1]": {"Co": 0.083, "Pd1": 0.033, "Pd2": -0.006, "Pt": 0.168}}}, "structure": {"cell": {"a": 4.745, "b": 8.248, "c": 4.726, "beta": 109.25}, "sites": [["Co", "2a", 0, 0, 0], ["Pd", "4g", 0, 0.3348, 0], ["Pd", "4h", 0, 0.1646, 0.5], ["Pt", "2d", 0, 0.5, 0.5]], "relaxed_in": "r²SCAN", "starting_structure": "a calculated one from the Alexandria database"}, "ground_state": {"method": "r²SCAN", "program": "dft", "energy_above_hull_meV_per_atom": 23, "magnetic_order": "ferromagnetic"}, "notes_on_the_results": {"notes": ["Spin–orbit coupling is added to the collinear state by second variation. In r²SCAN the spin moments within atomic spheres are Co 2.37, Pd1 0.32, Pd2 0.33, Pt 0.42 μB. The magnetic atoms are taken to be those of Co.", "The easiest direction comes out as b. Spins along [0.13 0 1] cost 0.001 meV per magnetic atom more, and along [1 0 0.21], the hardest, 1.472. The barrier between the first two is K = 0.001 MJ/m³, to within about 0.147 from the k-points and how they are summed. K is too near its error, so which direction is easier isn't settled.", "In meV per magnetic atom, the energy along [0.13 0 1] less that along b is made of +0.021 from spin–orbit coupling in second variation with smearing, −0.019 from removing the smearing and −0.001 from the dipolar fields between the atoms (without a sample's shape). Half the change in each element's spin–orbit energy is Co +0.303, Pd −0.160, Pt −0.115. That splits what two elements cause together equally between them, and would add up to the first part if second order were exact. The shares leave out what removing the smearing adds, so they are at best a rough guide to which element causes the anisotropy.", "Orbital moments are means over a site's atoms, projected on orthogonalised (Löwdin) atomic orbitals, in second variation, and positive where parallel to the atom's spin.", "The anisotropy field 2|K|/M would be 0.0048 T and the hardness 0.07, but no field, magnetic hardness or energy product is given as a value, since K's sign isn't settled.", "The elements' parts nearly cancel, so second variation may be far off a self-consistent result.", "The dipolar part is summed over the spin density of the run without spin–orbit coupling. It leaves out each atom's field on itself, taking an atom to be all the points that lie nearest to it.", "In its projected form, r²SCAN sees the spin density only along the direction that is being tested, so a tilt of the spins away from that direction has no exchange field.", "The finest k-mesh has 13,824 points. The directions' energies are summed on it by tetrahedra, which have no smearing but converge more slowly with the k-mesh. The density, the spin and orbital moments and the elements' shares have a Gaussian smearing of 0.1 eV. The PAW data and the cutoff, of 627 eV, are the defaults of the DFT code."]}, "run_times": {"this_property": ["r²SCAN single point (6 atoms, 8×8×8 k-mesh, spin-polarised): 42 s on 8 vCPUs (Intel Xeon).", "NumPy and SciPy, dipolar sum over the spin density: 3 s on 8 vCPUs (Intel Xeon).", "r²SCAN single point with force-theorem magnetic anisotropy, continued from the converged state, 2 runs (6 atoms, 8×8×8 k-mesh, spin-polarised): 8.0 min (16×16×16 k-mesh for the non-self-consistent bands) and 22 min (24×24×24 k-mesh for the non-self-consistent bands) on 8 vCPUs (Intel Xeon).", "Together these used 4.1 vCPU-hours."]}}